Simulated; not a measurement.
{"property": "capture of carriers at a defect's level", "host": "wurtzite GaN", "formula": "GaN", "space_group": "P6_3mc", "defect": "an interstitial H next to an interstitial N", "symbol": "H_i–N_i", "level": "(+1/0)", "series": ["Capture at the levels of H_i–N_i in wurtzite GaN", "Capture at the (+1/0) level of H_i in wurtzite GaN, alone and with a neighbouring defect", "Capture at the (+1/0) level of N_i in wurtzite GaN, alone and with a neighbouring defect"], "method": "Every value is calculated by DFT, and not measured, in our plane-wave PAW DFT code. Each is under its method's name: the screened hybrid HSE06; DD-r²SCAN, which is r²SCAN with a share of 1/ε∞ = 0.184 of unscreened exact exchange; the middle-range hybrid HISS; or plain r²SCAN, whose gap is too narrow. The cell has 156 sites, on r²SCAN's lattice, with one mean-value k-point and smooth cutoffs centred on 480 eV (HSE06 and HISS) and 510 eV (DD-r²SCAN and r²SCAN). Each charge's start came from a search of many sites, shapes and spins in r²SCAN and HSE06, on an earlier build. HSE06 relaxed those starts. To find two states that a downhill path joins, one charge's structure is then given the other charge and relaxed. Each method relaxed both states at those spins, and followed each along the line through the minima, with closed shells kept unpolarised. Lower electronic states were searched for at both minima's structures, and not at the other points. The points take a looser SCF tolerance than the default, which moved a test's energy by under 0.2 meV. Where the carrier leaves its orbital on the defect, the difference of the two curves is extended as a straight line. Levels have Kumagai and Oba's correction (Phys. Rev. B 89, 195205), and count from that method's own band edges. The ions beyond the cell are added, as a second vibration that a point charge displaces, to the relaxation energies, Huang–Rhys factors, light, barriers and cross-sections. Cross-sections follow Alkauskas, Yan and Van de Walle (Phys. Rev. B 90, 075202), on each method's anharmonic curves. All take HSE06's electron–phonon coupling with the bands within 26 meV of the edge, uncorrected for the cell's charge, and a point charge's Sommerfeld factor at HSE06's harmonic mean mass. That analysis is by our own code. There is no spin–orbit coupling, dispersion term, vibrational entropy or narrowing of the gap by vibrations.", "lab_check": {"result": "This kind missed most of the marks that were set before it was compared with measurements. Only its levels passed. The figures are HSE06's, mostly for Si, Ge and GaN, and no gate oxide or silicon nitride was checked.", "levels": "Passed in HSE06 and DD-r²SCAN, and missed in the other two. 55 of 57 were found, and missed by 0.13 eV on average (10% of the gap), and by up to 0.67. DD-r²SCAN's missed by 0.13, HISS's by 0.18 and r²SCAN's by 0.28. Differences within a host missed by 0.14 eV, which is 90% of their mean size, though those over 0.2 eV had the right sign in 93% of pairs. The only three in oxides (Ga₂O₃ and ZnO) were all about 0.4 eV too shallow (34 to 71% of their depth). HSE06's gaps of GaN and AlN are 8% too narrow, and the other hybrids' 5 to 16% too wide. Oxides' gaps may be further off.", "relaxation_energies": "Missed. 20 were too large by 0.17 eV on average (53% of the measured mean), as an offset and not a factor, and the other hybrids' were larger still. In GaN about 0.07 eV of that comes from how the measured ones are defined. Changes within a host were good to 28%, and those over 0.1 eV had the right sign in 96% of pairs. Ten phonon energies were 37% too low, largely as they leave out the ions beyond the cell.", "light": "Missed. All 16 energies were too low, by 0.45 eV on average (17%; DD-r²SCAN's missed by 12% and HISS's by 11%) and by up to 1.3 in ZnO, though changes over 0.2 eV within a host all had the right sign. Ten widths in GaN were within 11% on average, but their order was unreliable.", "cross_sections": "Missed badly. 30 of 44 got a value. The 16 that release under three times their relaxation energy were off by a median factor of 10, and by up to 10⁵. The other 14 were off by a median factor of about 6,000, and by up to 10¹⁰ or more, nearly all too low, as were all 7 at attractive centres.", "barriers": "Missed. The cross-sections' own had a value for only 11, which missed by 0.02 eV on average, or as much as their size. Of the 16 classical barriers on the curves, 8 were under 0.1 eV, and the rest were 0.12 to 2.3 eV. So a high barrier or a small cross-section here doesn't show that the real capture is slow."}, "known_error": "A random sample, of 69 levels of 25 defects, was repeated in HSE06 in a cell about twice as large, at one k-point. In gaps over 2 eV the levels moved by 0.3% of the gap on average, the relaxation energies by 1.5% of their mean and the barriers by 5% of theirs. In narrower gaps those were 1.3%, 7% and 27%, the last mostly in a few cases. Cross-sections typically moved under twofold, but at worst by over 10⁵ (in Ge). By the later, fuller set of those repeats, about one in nine distances between the minima, and one in seven Huang–Rhys factors, moved by 10% or more. Searching 26 crossings in all coordinates changed their barriers by about 20% of their mean, and lowered 5 by over 0.1 eV. In a small cell, VASP's HSE06 repeated 172 sums of the two relaxation energies to 0.3% of their mean in the wider gaps, and to 0.5% in the narrower. In one more it ended in another electronic state, and was 55% higher. A barrier that rests on an extended curve is rough. Searching 61 defects again, with three times the random moves, found a lower state at 7 of their 183 stable charges (4%).", "definitions": "Q is the mass-weighted distance along the straight line from the higher charge's minimum (x = 0) to the lower's (x = 1). A charge's relaxation energy is its energy at the other's structure above its own minimum. Its phonon energy is from the cell's curvature along Q about that minimum, and its Huang–Rhys factor counts the phonons in its relaxation. A barrier on the curves is the least classical energy at which the two states meet, with the carrier at its band's edge. Tunnelling or a crossing off the line can make a real activation energy far lower, and a repulsive centre's field adds to it. Marcus's is (released − λ)²/4λ, for the mean relaxation energy λ, where the two are within twofold. A capture is inverted if it releases more than the final charge's relaxation energy. Light's energies are vertical ones, between the level and that band's edge. They're given where they lie in the gap and both charges keep the carrier on the defect, and don't show that it glows. A width is at half height, for a Gaussian. It takes one vibration along the line for all those in the cell, and so is narrower than they would give wherever soft and stiff ones both take part. A cross-section is for direct capture by many phonons alone, into one final structure, and is the coefficient over √(3kT/m), with the density-of-states mass. It leaves out capture through excited or hydrogen-like states, other vibrations, Auger capture and light, so a real one can be far larger. The carrier is taken to be in its band, though many oxides trap holes by themselves. A host's atom between the sites, with an empty site beside it, has sometimes just swung aside by about 1 Å, with its bonds whole. A small v is a vacancy.", "band_gap_eV": {"HSE06": 3.21, "DD-r²SCAN": 3.69, "HISS": 4.06, "r²SCAN": 2.36}, "level_above_valence_band_eV": {"HSE06": 1.73, "DD-r²SCAN": 2.0, "HISS": 2.11, "r²SCAN": 1.22}, "distance_between_the_minima_u½Å": {"HSE06": 2.25, "DD-r²SCAN": 2.21, "HISS": 2.04, "r²SCAN": 2.29}, "longest_move_of_an_atom_Å": {"HSE06": 0.29, "DD-r²SCAN": 0.29, "HISS": 0.25, "r²SCAN": 0.3}, "part_of_each_relaxation_energy_from_ions_beyond_the_cell_eV": 0.14, "states": [{"charge": 1, "net_spin_μB": 1, "structure_in_HSE06": "One H lies between the sites, with 1 N at 1.03 Å. One N lies 0.72 Å from a 4-fold site of N, with 1 H at 1.03 Å, 1 N at 1.33 Å and 2 Ga at 1.97 to 1.99 Å. Those two atoms are 1.03 Å apart. Of the host's other atoms, these have drawn apart: Ga–N from 1.95 to 2.73 Å and Ga–N from 1.95 to 2.74 Å.", "relaxation_energy_eV": {"HSE06": 0.96, "DD-r²SCAN": 0.99, "HISS": 0.99, "r²SCAN": 0.9}, "phonon_energy_meV": {"HSE06": 36, "DD-r²SCAN": 37, "HISS": 40, "r²SCAN": 34}, "Huang_Rhys_factor": {"HSE06": 24.0, "DD-r²SCAN": 24.0, "HISS": 23.0, "r²SCAN": 24.0}}, {"charge": 0, "net_spin_μB": 0, "structure_in_HSE06": "One H lies between the sites, with 1 N at 1.02 Å. One N lies 0.74 Å from a 4-fold site of N, with 1 H at 1.02 Å, 1 N at 1.42 Å and 2 Ga at 1.91 Å. Those two atoms are 1.02 Å apart. Of the host's other atoms, these have drawn apart: Ga–N from 1.95 to 2.87 Å and Ga–N from 1.95 to 2.56 Å.", "relaxation_energy_eV": {"HSE06": 0.82, "DD-r²SCAN": 0.83, "HISS": 0.86, "r²SCAN": 0.76}, "phonon_energy_meV": {"HSE06": 36, "DD-r²SCAN": 37, "HISS": 40, "r²SCAN": 35}, "Huang_Rhys_factor": {"HSE06": 20.0, "DD-r²SCAN": 20.0, "HISS": 19.0, "r²SCAN": 20.0}}], "electron_capture": {"reaction": "H_i–N_i(+1) + e⁻ → H_i–N_i(0)", "centre": "attractive", "energy_released_eV": {"HSE06": 1.49, "DD-r²SCAN": 1.69, "HISS": 1.95, "r²SCAN": 1.15}, "barrier_on_the_curves_eV": {"r²SCAN": 0.07}, "Marcus's_barrier_eV": {"HSE06": 0.1, "DD-r²SCAN": 0.17, "HISS": 0.28, "r²SCAN": 0.03}, "emitted_light_eV": {"HSE06": 0.67, "DD-r²SCAN": 0.86, "HISS": 1.09, "r²SCAN": 0.38}, "its_width_at_0_K_eV": {"HSE06": 0.41, "DD-r²SCAN": 0.42, "HISS": 0.44}, "absorbed_light_that_frees_the_carrier_eV": {"HSE06": 2.45, "DD-r²SCAN": 2.68, "HISS": 2.93, "r²SCAN": 2.05}, "doubts_on_the_cross_section": "With the coupling at H_i–N_i(+1) instead, HSE06 gives 4.4e-18 cm². An attractive centre often captures much faster through its hydrogen-like states.", "direct_multiphonon_cross_section_at_300_K_cm²": {"HSE06": 8.8e-17, "DD-r²SCAN": 5.7e-18, "HISS": 3.7e-19, "r²SCAN": 1.5e-15}, "its_range_among_the_hybrids_in_decades": 2.4, "in_HSE06": {"coupling_eV_per_u½Å": 0.012, "coupling_taken_at": "H_i–N_i(0)", "Sommerfeld_factor_at_300_K": 7.4, "coefficient_at_300_K_cm³_per_s": 2.3e-09, "cross_section_cm²": {"150 K": 8e-17, "450 K": 1.3e-16}, "its_activation_energy_near_300_K_eV": 0.02}}, "hole_capture": {"reaction": "H_i–N_i(0) + h⁺ → H_i–N_i(+1)", "centre": "neutral", "energy_released_eV": {"HSE06": 1.73, "DD-r²SCAN": 2.0, "HISS": 2.11, "r²SCAN": 1.22}, "barrier_rests_on_an_extended_curve_in": "DD-r²SCAN and r²SCAN", "barrier_on_the_curves_eV": {"r²SCAN": 0.03}, "Marcus's_barrier_eV": {"HSE06": 0.2, "DD-r²SCAN": 0.33, "HISS": 0.38, "r²SCAN": 0.05}, "emitted_light_eV": {"HSE06": 0.76, "DD-r²SCAN": 1.01, "HISS": 1.13, "r²SCAN": 0.32}, "its_width_at_0_K_eV": {"HSE06": 0.49, "DD-r²SCAN": 0.51, "HISS": 0.52}, "absorbed_light_that_frees_the_carrier_eV": {"HSE06": 2.55, "DD-r²SCAN": 2.83, "HISS": 2.97, "r²SCAN": 1.98}, "doubts_on_the_cross_section": "With the coupling at H_i–N_i(0) instead, HSE06 gives 3.2e-18 cm².", "direct_multiphonon_cross_section_at_300_K_cm²": {"HSE06": 3.9e-17, "DD-r²SCAN": 3.1e-18, "HISS": 1e-18, "r²SCAN": 8.9e-16}, "its_range_among_the_hybrids_in_decades": 1.6, "in_HSE06": {"coupling_eV_per_u½Å": 0.011, "coupling_taken_at": "H_i–N_i(+1)", "Sommerfeld_factor_at_300_K": 1.0, "coefficient_at_300_K_cm³_per_s": 3.9e-10, "cross_section_cm²": {"150 K": 2.2e-17, "450 K": 6.9e-17}, "its_activation_energy_near_300_K_eV": 0.03}}, "agreement_between_methods": {"the_level_lies": {"in the gap's upper half": "HSE06, DD-r²SCAN, HISS and r²SCAN"}, "the_lower_barrier_on_the_curves_is": {"the hole's": "HSE06, DD-r²SCAN and HISS", "neither, within 0.05 eV or both too high": "r²SCAN"}, "the_electron's_capture_is": {"inverted": "HSE06, DD-r²SCAN, HISS and r²SCAN"}, "the_hole's_capture_is": {"inverted": "HSE06, DD-r²SCAN, HISS and r²SCAN"}, "range_of_λ_among_the_hybrids_as_percent_of_its_mean": 3}, "atoms_in_HSE06": {"orbital_that_takes_the_carrier": "By Löwdin's projections at x = 0.5 and one k-point, which can make like atoms differ, it has 58% on N2 (mostly p) and 15% on N1 (mostly p), and 2% on the half of the atoms that is furthest from the defect.", "bonds_and_near_distances_that_change_most_Å_from_+1_to_0": ["Ga6–N5 1.959 → 2.063", "N2–N1 1.333 → 1.425", "Ga2–N1 1.990 → 1.908", "Ga1–N1 1.972 → 1.908", "N2–Ga5 1.916 → 1.854", "Ga3–N2 1.917 → 1.861"], "columns": "atom | place at x = 0, in Å from the defect's middle | move to x = 1, in Å | moments at x = 0 and 1, in μB | Bader charges likewise", "nearest_atoms": ["N1 | -0.31 -0.40 0.05 | 0.01 -0.04 0.00 | 0.18 0.00 | -0.87 -0.99", "H1 | 0.31 0.40 -0.05 | 0.00 -0.04 0.00 | 0.01 0.00 | 0.35 0.33", "N2 | -1.35 -0.02 0.80 | 0.10 -0.08 0.26 | 0.56 0.00 | -0.77 -1.15", "Ga1 | 0.96 -1.45 1.14 | -0.02 0.02 -0.03 | 0.03 0.00 | 1.68 1.70", "Ga2 | -0.85 -0.40 -1.86 | -0.01 0.00 0.09 | 0.03 0.00 | 1.70 1.70", "N3 | 0.65 2.39 0.47 | 0.00 0.00 0.01 | 0.00 0.00 | -1.68 -1.68", "N4 | 2.38 -0.36 0.45 | 0.04 0.00 0.00 | 0.02 0.00 | -1.68 -1.69", "Ga3 | -1.02 1.81 1.26 | -0.01 -0.07 0.01 | 0.02 0.00 | 1.69 1.69", "Ga4 | 0.68 2.42 -1.51 | -0.01 -0.01 0.01 | 0.00 0.00 | 1.69 1.68", "Ga5 | -2.71 -1.31 1.19 | 0.03 0.04 0.00 | 0.02 0.00 | 1.70 1.69", "Ga6 | -0.92 -0.33 3.66 | 0.00 0.01 -0.16 | 0.01 0.00 | 1.70 1.72", "N5 | -0.91 -0.34 5.62 | 0.00 0.00 -0.06 | 0.00 0.00 | -1.68 -1.68"]}, "curves_in_HSE06": {"columns": "x | Q in u½Å | the cell's energy in eV above its own minimum, of H_i–N_i(+1) | of H_i–N_i(0). Brackets mark a point that the curve leaves out, as one charge's electrons are changing their state there or before it, and a dash one that wasn't obtained.", "points": ["-1.93 | -4.32 | 2.601 | (4.613)", "-1.39 | -3.13 | 1.392 | 3.175", "-0.89 | -2.00 | 0.587 | 2.094", "-0.42 | -0.94 | 0.133 | 1.263", "0.00 | 0.00 | 0.000 | 0.676", "0.25 | 0.56 | 0.050 | 0.398", "0.50 | 1.12 | 0.202 | 0.185", "0.75 | 1.68 | 0.458 | 0.048", "1.00 | 2.25 | 0.819 | 0.000", "1.43 | 3.22 | 1.676 | 0.159", "1.83 | 4.10 | (2.540) | 0.627", "2.20 | 4.95 | – | 1.442", "2.56 | 5.74 | – | 2.671"]}, "host_crystal": {"primitive_cell_Å": ["3.1839 0.0000 0.0000", "-1.5920 2.7574 0.0000", "0.0000 0.0000 5.1846"], "supercell_matrix": [[3, -1, 1], [-2, -3, 2], [1, -2, -2]], "nearest_image_Å": 12.6, "means_over_directions_in_r²SCAN": {"optical_permittivity": 5.43, "static_permittivity": 9.95, "mean_longitudinal_optical_phonon_meV": 91}, "masses_of_one_band_and_valley_in_HSE06": {"electron": {"density_of_states": 0.2, "harmonic_mean": 0.2}, "hole": {"density_of_states": 1.4, "harmonic_mean": 0.51}}}, "run_times": ["HSE06 relaxation and search for lower electronic states in our DFT code, 3 runs (158 atoms): 20 to 39 s each on one H100.", "HSE06 in our DFT code: both charges' relaxations, the points of both curves, and the searches for lower electronic states (158 atoms): 158 s on one H100.", "HSE06 relaxation of the perfect supercell, and band edges in the primitive cell, in our DFT code (156 atoms): 19 s on one H200.", "HSE06 electron–phonon couplings with the band edges in our DFT code (158 atoms): 125 s on one H100.", "DD-r²SCAN in our DFT code: both charges' relaxations, the points of both curves, and the searches for lower electronic states (158 atoms): 187 s on one H100.", "DD-r²SCAN relaxation of the perfect supercell, and band edges in the primitive cell, in our DFT code (156 atoms): 17 s on one H200.", "HISS in our DFT code: both charges' relaxations, the points of both curves, and the searches for lower electronic states (158 atoms): 214 s on one H100.", "HISS relaxation of the perfect supercell, and band edges in the primitive cell, in our DFT code (156 atoms): 28 s on one H200.", "r²SCAN in our DFT code: both charges' relaxations, the points of both curves, and the searches for lower electronic states (158 atoms): 772 s on 32 vCPUs (AMD EPYC 9755).", "r²SCAN relaxation of the perfect supercell, and band edges in the primitive cell, in our DFT code (156 atoms): 12 s on one H200."]}